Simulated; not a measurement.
{"fragment": "CC(O)CCHO", "formula": "C4HO2", "face": "Ir(100)", "about": "Part of a network of reactions for the thermal atomic layer deposition of Ir on itself. The slab was cut from the crystal at rev-vdW-DF2's lattice (a = 3.859 Å), and is 7.7 Å thick, with its lowest 60% of atoms held. In rev-vdW-DF2 its surface energy is 22% above that of the lowest face that was tried, (111). In rev-vdW-DF2's tests of this slab with Cl, CO and an adatom, a finer k-mesh than the energies' moved an energy of adsorption by up to 0.009 eV (0.5%), a wider cell (where the site was the same) by 0.02 eV (0.9%), and more held layers by 0.06 eV (3.3%), where the percentages are of those energies' mean size. This face is as it was cut. A real clean Ir(100) takes on a denser, nearly hexagonal top layer, which many adsorbates undo, and which wasn't calculated.", "method": "Plane-wave PAW DFT. rev-vdW-DF2 made the structures and vibrations, from starts that learned potentials proposed, and r²SCAN+rVV10, optB88-vdW and RPBE are single points on those structures. optB88-vdW is close kin to rev-vdW-DF2, so their agreement shows little, and RPBE has no dispersion, so it binds large fragments too weakly. A star marks what is adsorbed. Each fragment is alone in its cell on a clean face, where a film that grows is crowded and rough. Energies are electronic, with no zero-point energy unless they say so. The slab is Ir80, with its lowest 48 atoms held, in a cell of 1.19 nm² by 25 Å, with a dipole correction. Its k-mesh is 2×2 shifted for structures and 3×3 shifted for energies, which are extrapolated from a Gaussian smearing of 0.2 eV. Each energy had a search for lower electronic states. rev-vdW-DF2's also tested for a magnet, and the other methods have spin only where it found one. Free molecules and solids were relaxed in rev-vdW-DF2 too, in cells and meshes of their own, and each method has one cutoff for them and the slab. Atoms count as bonded within 1.22 times the sum of their covalent radii plus 0.1 Å, and hollows of different stacking aren't told apart. Wavenumbers are with the slab held still, so by the reduced mass the stretch of a bond to one of its atoms is too low, by up to about half where that atom is much the lighter.", "search": "The learned potential PET-MAD relaxed 112 starts, which were made by docking it at random sites. It then tried 96 changes to the lowest. Another learned potential relaxed 144 more starts. DFT relaxed 3 of the proposed structures.", "known_errors": ["Against 9 binding energies of H, O and small molecules on Ru, Rh and Ir, derived from measurements, the mean absolute error was 0.33 eV (29% of the mean size) in rev-vdW-DF2, 0.49 (43%) in r²SCAN+rVV10, 0.33 (29%) in optB88-vdW and 0.29 (25%) in RPBE. In rev-vdW-DF2, all of them were too strong. RPBE's error is mostly that of NH₃ and two alkanes, which it binds too weakly or not at all. In rev-vdW-DF2, 7 differences between them of over 0.2 eV (0.61 on average) were 25% off, and 100% had the right sign. So rev-vdW-DF2 missed our pass mark (0.2 eV and 25%, with differences under 50% off and 85% right in sign). Trends between faces are barely tested. No measured case had a halogen, a precursor or a large ligand, or was on Mo or a compound.", "A random 75 early fragments were searched again, about three times as hard and from another seed. In rev-vdW-DF2 that found a state over 0.1 eV lower (3% of a mean formation energy) in 6 of them, by at most 0.8 eV. The larger ones among them had had about 50 to 65 starts on PET-MAD, where later ones have 112."], "first_starts_that_became_something_else_on_PET-MAD": {"CC(O)CCO* + H*": 12, "cyclo[C(CHO)C(O)C]*": 6, "[O][C]1[C]2[C]1[CH]2[O]*": 4, "OCHCCO* + C*": 1, "others": 2}, "formation_energy_eV": {"reaction": "4 CH4(g) + 2 H2O(g) → CC(O)CCHO* + 9.5 H2(g)", "rev-vdW-DF2": 4.92, "r²SCAN+rVV10": 5.34, "optB88-vdW": 4.91, "RPBE": 6.74, "range": "1.83 eV, 33% of their mean size (0.43 eV without RPBE)", "signs": "agree"}, "in_rev-vdW-DF2": {"bonded": "C to 2 Ir (×2); C to 1 Ir; O to 2 Ir", "bonds_to_the_slab_Å": {"C1–Ir(s)": [1.93, 1.93], "C4–Ir(s)": [2.03, 2.15], "C5–Ir(s)": [2.4], "O7–Ir(s)": [2.12, 2.19]}, "own_bonds_Å": {"C1–C2": 1.5, "C2–O3": 1.21, "C2–C4": 1.52, "C4–C5": 1.42, "C5–H6": 1.1, "C5–O7": 1.36}, "bader_charge_e": -0.94, "bader_charges_e": {"C1": -0.32, "C2": 1.04, "O3": -1.06, "C4": -0.25, "C5": 0.51, "H6": 0.12, "O7": -0.98}, "work_function_eV": {"clean": 5.81, "with_it": 5.98}, "d_band_centre_of_the_bonded_atoms_when_clean_eV": -2.02, "largest_move_of_a_slab_atom_Å": 0.13, "wavenumbers_cm-1": "73 154 215 265 282 345 358 440 467 503 609 694 736 823 924 1002 1075 1215 1329 1675 3047", "poses_and_their_eV_above_it_on_the_structures_mesh": [["C to 2 Ir (×2); C to 1 Ir; O to 2 Ir", 0.0], ["C to 2 Ir (×2); O to 1 Ir", 0.14], ["C to 4 Ir; C to 1 Ir; O to 1 Ir", 0.6]], "structure_Å": "C1 0.00 0.00 1.38; C2 0.02 1.10 2.39; O3 0.14 1.03 3.59; C4 -0.12 2.38 1.58; C5 0.54 3.58 1.98; H6 1.25 3.60 2.81; O7 0.09 4.81 1.62; Ir(s) -1.40 -0.40 0.12; Ir(s) 1.40 -0.40 0.12; Ir(s) -1.44 2.36 0.04; Ir(s) 1.44 2.39 0.09; Ir(s) -1.43 5.08 0.06; Ir(s) 1.48 5.12 0.05"}, "run_times": ["a search for a fragment's poses with the learned potential PET-MAD (87 atoms): 737 s on 16 vCPUs (AMD EPYC).", "relaxations with a learned potential, and not DFT (87 atoms): 32 s on one shared H100.", "rev-vdW-DF2 relaxation of a slab, 4 runs (80 to 87 atoms): 58 to 274 s each on 16 vCPUs (AMD EPYC, Intel Xeon).", "rev-vdW-DF2 single point on a slab, with a search for lower electronic states, 3 runs (80 to 87 atoms): 29 to 641 s each on 16 vCPUs (AMD EPYC).", "r²SCAN+rVV10 single point on a slab, with a search for lower electronic states, 2 runs (80 to 87 atoms): 193 to 321 s each on 16 vCPUs (AMD EPYC, Intel Xeon).", "optB88-vdW single point on a slab, with a search for lower electronic states, 2 runs (80 to 87 atoms): 49 to 317 s each on 16 vCPUs (AMD EPYC, Intel Xeon).", "RPBE single point on a slab, with a search for lower electronic states, 2 runs (80 to 87 atoms): 56 to 76 s each on 16 vCPUs (AMD EPYC, Intel Xeon).", "rev-vdW-DF2 force constants of an adsorbate by finite differences in the DFT code, 2 runs (87 atoms): 440 to 659 s each on 16 vCPUs (AMD EPYC, Intel Xeon)."]}